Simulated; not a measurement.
{"formula": "Sr2Pd4AuAs3", "space_group": "P-4m2", "property": "plasma frequency and Fermi velocity", "method": {"name": "r²SCAN", "program": "The DFT code and BoltzTraP2 26.3.1", "known_error": "In our tests on 28 metals, its plasma frequencies missed the measured ones by 13% in the median and were mostly too high, most of all in the magnets Fe and FeSn, at 1.7 and 2.6 times the measured."}, "notes": ["BoltzTraP2 interpolated the bands from 252 irreducible k-points. The sums over the Fermi surface are at 300 K, without spin–orbit coupling. The plasma frequency is Drude's, unscreened. All electrons are taken to have one mean free path λ, which isn't calculated. Correlations that make electrons heavier are left out."], "values": {"plasma_frequency_eV": 4.16, "rms_fermi_velocity_1e5_m_per_s": 5.5, "resistivity_times_mean_free_path_1e-16_ohm_m2": 16.2, "lowest_plasma_frequency_eV": 3.0, "highest_plasma_frequency_eV": 4.64, "resistivity_times_mean_free_path_along_best_axis_1e-16_ohm_m2": 13.1, "resistivity_times_mean_free_path_along_worst_axis_1e-16_ohm_m2": 31.2}, "structure": {"cell": {"a": 4.478, "c": 10.116}, "sites": [["Sr", "2g", 0, 0.5, 0.253], ["Pd", "1a", 0, 0, 0], ["Pd", "1b", 0.5, 0.5, 0], ["Pd", "2g", 0, 0.5, 0.6371], ["Au", "1c", 0.5, 0.5, 0.5], ["As", "1d", 0, 0, 0.5], ["As", "2g", 0, 0.5, 0.8775]], "relaxed_in": "r²SCAN", "starting_structure": "a calculated one from the Alexandria database"}, "ground_state": {"method": "r²SCAN", "program": "dft", "energy_above_hull_meV_per_atom": 68, "magnetic_order": "none"}, "notes_on_the_results": {"notes": ["The plasma frequency is 4.64 eV in the ab plane and 3.00 along c, with a root mean square of 4.16. On their own k-mesh, these sums have 0.45 states per eV and atom at the Fermi level.", "The resistivity times λ is 13.1 × 10⁻¹⁶ Ω m² in the ab plane and 31.2 along c, with a harmonic mean of 16.2."]}, "run_times": {"this_property": ["r²SCAN single point with band energies (10 atoms, 256 k-points, bands at 50 k-points): 32 s on 4 vCPUs (AMD EPYC).", "r²SCAN single point with band energies, 4 runs (10 atoms, 256 k-points): from 19 s (bands at 115 k-points) to 45 s (bands at 320 k-points) on 16 vCPUs (AMD EPYC), summing to 2.0 min.", "BoltzTraP2, band interpolation and Boltzmann transport, 3 runs (10 atoms, 6 bands): from 6 s (50 irreducible k-points) to 6 s (252 irreducible k-points) on 4 vCPUs (AMD EPYC), summing to 18 s.", "Together these used 36 vCPU-minutes."]}}